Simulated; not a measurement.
{"series": "Trapped holes in amorphous In–Ga oxide (In:Ga = 3:1)", "what_changes": "the site", "about": "These values are gathered from the members' own records, and the series may have further members that aren't given here. A pair of members is compared in the methods that have both. The methods disagree on it if two put it in opposite orders, each by more than any stated margin, and it's otherwise too close to tell if one is within that margin. Signs are counted likewise. A percentage is null where the mean size is within the margin. Agreement between methods doesn't show that they're right.", "quantities": [{"quantity": "the level (+2/0) from the conduction edge, in eV", "methods_and_checks": ["Plane-wave PAW DFT in our DFT code, in periodic amorphous cells of about 72 metal atoms that a learned potential quenched and r²SCAN relaxed. r²SCAN found the structures, and the hybrids are single points there. DD-PBE0 has 1/ε∞ of exact exchange, and HISS is a double range-separated hybrid. Each site is an O that was chosen for having the largest share of its cell's highest filled level in r²SCAN. \"HSE06, relaxed\" is no single point, but has each structure converged again in HSE06. At each charge DFT relaxed starting structures about the site. Where a first round of those gave a form of the wanted sort, with an even number of electrons, a learned potential proposed more. The lowest form of that sort was taken, which needn't be the lowest in the cell. Where hops were searched, it then settled, step by step, into any lower minimum that it reaches with its charge kept, either over less than 0.2 eV or, if that minimum is no hop away, by a way no higher than its lowest hop. The film wasn't annealed about it. No atom comes or goes, and charge 0 is the perfect film. At +2 two O are bonded, as a peroxide. The first starts lay within about 3.5 Å of the chosen O, and were followed wherever they relaxed to. At +1 one hole is trapped, within 4.2 Å of the chosen O, and may lie on other atoms. A single hole counts as trapped if two atoms have at least 0.45 of its spin in r²SCAN, by Hirshfeld's moments. r²SCAN tends to spread a hole, and to distort the film too little about it. It may find none where a hybrid would, and the hybrids' single points may bind one too weakly. That, or a missed form, would make the correlation energy U too low. So a hole was also relaxed in HSE06 directly, with the metals pushed back from one O near the defect, and the spin set there. It began from r²SCAN's lowest minimum, or from the form with no hole, and r²SCAN's starts may include its result. In \"HSE06, relaxed\", levels and comparisons between sites take the lower of the two forms, unless that hole went over 4.2 Å away. Where it's over 0.1 eV the lower, those comparisons leave out the other methods' values that involve this charge, as a film's means always do. They leave out those values in every method where HSE06's hole didn't stay at the defect, and r²SCAN's lies over 0.2 eV above one that spread or went elsewhere. A formation energy has the Fermi level at the same method's conduction edge and has Kumagai and Oba's correction for a charge's images. A level (q/q′) is the Fermi level at which those charges' lowest forms tie. Unless they say otherwise, levels are counted from the same method's conduction edge in the perfect cell, with its atoms at rest, so a positive one is in the band. The valence edge is that cell's highest filled level, and a level under it means that the holes would rather be in the band. Two charges' forms may lie at different places, and what is calculated from both then includes the energy of that move. A site that has no such form, as one that traps nothing, has no value. At 30 sites of ten such defects in three compositions, r²SCAN's search was repeated with up to twice the starts and other random shakes. Of their 55 forms, 51 kept their energy within 0.05 eV. The other four differed by 0.3 to 0.5 eV (20 to 35% of r²SCAN's mean gap), two each way, so a search can miss a lower form. In cells four times as large, relaxed again in r²SCAN at the lower cutoff and with no new search, 55 formation energies moved by 0.13 eV, and 39 levels by 0.12 (root mean squares; both about 9% of that gap). Those of charged added O, of two holes and of two trapped electrons moved by up to 0.5. One lone hole spread further there. At the same structures, 16 r²SCAN levels differed in VASP by 0.04 eV, and 47 formation energies by 0.08 (root mean squares; 3 and 6% of that gap). From each method's conduction edge, 27 two-electron levels of added O, and of N, F or Cl in an O's place, lay on average 0.60 eV higher in r²SCAN than in the RPA with G₀W₀'s edge, and 0.42 higher in HSE06 (20 and 14% of G₀W₀'s gap). DD-PBE0's and HISS's differed from the RPA's by 2 and 4% of it (root mean squares). No energy or level of this defect in an amorphous film was compared with a measurement, so those and their trends with composition are unchecked. We found no sound measured energy of a peroxide of In, Ga or Zn. In crystals, the enthalpies of making Li₂O₂, SrO₂ and BaO₂ from their metals' oxides and O₂ were compared with measured ones, at 298 K and with r²SCAN's harmonic modes. HSE06's were too high by 0.29 eV for each added O (a root mean square; 49% of their size), which misses our bar of 0.2 eV, DD-PBE0's by 49%, HISS's by 41% and r²SCAN's by 27%. HSE06's changes between metals were off by 17% of the measured changes, within our bar of 50%. In crystalline β-Ga₂O₃ a spin resonance is put down to a hole that traps itself on one O, though that is disputed. r²SCAN's search found none there, which is a miss. HSE06's direct relaxation was added after that, and so doesn't count, but traps one, with its level 0.14 eV (3% of the gap) over the valence edge. HSE06's gap of amorphous InGaZnO₄ is 21% under measured ones, and DD-PBE0's and HISS's are 8 to 9% over."], "members": [{"member": "cell 1, site 104", "r²SCAN": -1.2, "HSE06": -1.29, "DD-PBE0": -1.61, "HISS": -1.7, "HSE06, relaxed": -1.33}, {"member": "cell 2, site 106", "r²SCAN": -0.86, "HSE06": -0.97, "DD-PBE0": -1.3, "HISS": -1.44, "HSE06, relaxed": -1.04}, {"member": "cell 3, site 157", "r²SCAN": -1.06, "HSE06": -1.18, "DD-PBE0": -1.51, "HISS": -1.65, "HSE06, relaxed": -1.21}, {"member": "cell 4, site 136", "r²SCAN": -1.09, "HSE06": -1.17, "DD-PBE0": -1.5, "HISS": -1.58, "HSE06, relaxed": -1.21}, {"member": "cell 5, site 118", "note": "Its defect led to a lower form of the cell.", "r²SCAN": -0.93, "HSE06": -1.05, "DD-PBE0": -1.38, "HISS": -1.48, "HSE06, relaxed": -1.06}, {"member": "cell 6, site 90", "r²SCAN": -1.25, "HSE06": -1.36, "DD-PBE0": -1.69, "HISS": -1.84, "HSE06, relaxed": -1.37}, {"member": "cell 7, site 84", "r²SCAN": -1.08, "HSE06": -1.15, "DD-PBE0": -1.47, "HISS": -1.58, "HSE06, relaxed": -1.17}, {"member": "cell 8, site 85", "r²SCAN": -1.06, "HSE06": -1.12, "DD-PBE0": -1.44, "HISS": -1.49, "HSE06, relaxed": -1.16}], "agreement": {"margin": 0.05, "all methods": {"on_each_member's_sign": {"agree": 8, "disagree": 0}, "on_each_pair's_order": {"agree": 17, "disagree": 0, "too_close_to_tell": 11}}, "HSE06 against r²SCAN": {"on_each_member's_sign": {"agree": 8, "disagree": 0}, "on_each_pair's_order": {"agree": 21, "disagree": 0, "too_close_to_tell": 7}, "mean_difference": -0.095, "mean_absolute_difference_as_percent_of_the_mean_size": 8.9, "mean_absolute_difference_in_changes_between_members_as_percent_of_their_mean_size": 18.6}, "DD-PBE0 against r²SCAN": {"on_each_member's_sign": {"agree": 8, "disagree": 0}, "on_each_pair's_order": {"agree": 21, "disagree": 0, "too_close_to_tell": 7}, "mean_difference": -0.421, "mean_absolute_difference_as_percent_of_the_mean_size": 39.5, "mean_absolute_difference_in_changes_between_members_as_percent_of_their_mean_size": 21.7}, "HISS against r²SCAN": {"on_each_member's_sign": {"agree": 8, "disagree": 0}, "on_each_pair's_order": {"agree": 17, "disagree": 0, "too_close_to_tell": 11}, "mean_difference": -0.529, "mean_absolute_difference_as_percent_of_the_mean_size": 49.6, "mean_absolute_difference_in_changes_between_members_as_percent_of_their_mean_size": 45.6}, "HSE06, relaxed against r²SCAN": {"on_each_member's_sign": {"agree": 8, "disagree": 0}, "on_each_pair's_order": {"agree": 20, "disagree": 0, "too_close_to_tell": 8}, "mean_difference": -0.127, "mean_absolute_difference_as_percent_of_the_mean_size": 12.0, "mean_absolute_difference_in_changes_between_members_as_percent_of_their_mean_size": 22.0}}}, {"quantity": "the level (+2/+1) from the conduction edge, in eV", "methods_and_checks": ["Plane-wave PAW DFT in our DFT code, in periodic amorphous cells of about 72 metal atoms that a learned potential quenched and r²SCAN relaxed. r²SCAN found the structures, and the hybrids are single points there. DD-PBE0 has 1/ε∞ of exact exchange, and HISS is a double range-separated hybrid. Each site is an O that was chosen for having the largest share of its cell's highest filled level in r²SCAN. \"HSE06, relaxed\" is no single point, but has each structure converged again in HSE06. At each charge DFT relaxed starting structures about the site. Where a first round of those gave a form of the wanted sort, with an even number of electrons, a learned potential proposed more. The lowest form of that sort was taken, which needn't be the lowest in the cell. Where hops were searched, it then settled, step by step, into any lower minimum that it reaches with its charge kept, either over less than 0.2 eV or, if that minimum is no hop away, by a way no higher than its lowest hop. The film wasn't annealed about it. No atom comes or goes, and charge 0 is the perfect film. At +2 two O are bonded, as a peroxide. The first starts lay within about 3.5 Å of the chosen O, and were followed wherever they relaxed to. At +1 one hole is trapped, within 4.2 Å of the chosen O, and may lie on other atoms. A single hole counts as trapped if two atoms have at least 0.45 of its spin in r²SCAN, by Hirshfeld's moments. r²SCAN tends to spread a hole, and to distort the film too little about it. It may find none where a hybrid would, and the hybrids' single points may bind one too weakly. That, or a missed form, would make the correlation energy U too low. So a hole was also relaxed in HSE06 directly, with the metals pushed back from one O near the defect, and the spin set there. It began from r²SCAN's lowest minimum, or from the form with no hole, and r²SCAN's starts may include its result. In \"HSE06, relaxed\", levels and comparisons between sites take the lower of the two forms, unless that hole went over 4.2 Å away. Where it's over 0.1 eV the lower, those comparisons leave out the other methods' values that involve this charge, as a film's means always do. They leave out those values in every method where HSE06's hole didn't stay at the defect, and r²SCAN's lies over 0.2 eV above one that spread or went elsewhere. A formation energy has the Fermi level at the same method's conduction edge and has Kumagai and Oba's correction for a charge's images. A level (q/q′) is the Fermi level at which those charges' lowest forms tie. Unless they say otherwise, levels are counted from the same method's conduction edge in the perfect cell, with its atoms at rest, so a positive one is in the band. The valence edge is that cell's highest filled level, and a level under it means that the holes would rather be in the band. Two charges' forms may lie at different places, and what is calculated from both then includes the energy of that move. A site that has no such form, as one that traps nothing, has no value. At 30 sites of ten such defects in three compositions, r²SCAN's search was repeated with up to twice the starts and other random shakes. Of their 55 forms, 51 kept their energy within 0.05 eV. The other four differed by 0.3 to 0.5 eV (20 to 35% of r²SCAN's mean gap), two each way, so a search can miss a lower form. In cells four times as large, relaxed again in r²SCAN at the lower cutoff and with no new search, 55 formation energies moved by 0.13 eV, and 39 levels by 0.12 (root mean squares; both about 9% of that gap). Those of charged added O, of two holes and of two trapped electrons moved by up to 0.5. One lone hole spread further there. At the same structures, 16 r²SCAN levels differed in VASP by 0.04 eV, and 47 formation energies by 0.08 (root mean squares; 3 and 6% of that gap). From each method's conduction edge, 27 two-electron levels of added O, and of N, F or Cl in an O's place, lay on average 0.60 eV higher in r²SCAN than in the RPA with G₀W₀'s edge, and 0.42 higher in HSE06 (20 and 14% of G₀W₀'s gap). DD-PBE0's and HISS's differed from the RPA's by 2 and 4% of it (root mean squares). No energy or level of this defect in an amorphous film was compared with a measurement, so those and their trends with composition are unchecked. We found no sound measured energy of a peroxide of In, Ga or Zn. In crystals, the enthalpies of making Li₂O₂, SrO₂ and BaO₂ from their metals' oxides and O₂ were compared with measured ones, at 298 K and with r²SCAN's harmonic modes. HSE06's were too high by 0.29 eV for each added O (a root mean square; 49% of their size), which misses our bar of 0.2 eV, DD-PBE0's by 49%, HISS's by 41% and r²SCAN's by 27%. HSE06's changes between metals were off by 17% of the measured changes, within our bar of 50%. In crystalline β-Ga₂O₃ a spin resonance is put down to a hole that traps itself on one O, though that is disputed. r²SCAN's search found none there, which is a miss. HSE06's direct relaxation was added after that, and so doesn't count, but traps one, with its level 0.14 eV (3% of the gap) over the valence edge. HSE06's gap of amorphous InGaZnO₄ is 21% under measured ones, and DD-PBE0's and HISS's are 8 to 9% over."], "members": [{"member": "cell 1, site 104", "r²SCAN": -1.13, "HSE06": -0.94, "DD-PBE0": -1.25, "HISS": -1.24, "HSE06, relaxed": -0.99}, {"member": "cell 2, site 106", "note": "Its charges' forms lie 2.1 Å apart.", "r²SCAN": -0.63, "HSE06": -0.51, "DD-PBE0": -0.84, "HISS": -0.87, "HSE06, relaxed": -0.58}, {"member": "cell 3, site 157", "r²SCAN": -0.84, "HSE06": -0.72, "DD-PBE0": -1.04, "HISS": -1.08, "HSE06, relaxed": -0.77}, {"member": "cell 4, site 136", "r²SCAN": -0.92, "HSE06": -0.82, "DD-PBE0": -1.14, "HISS": -1.22, "HSE06, relaxed": -0.87}, {"member": "cell 5, site 118", "note": "Its defect led to a lower form of the cell. Its charges' forms lie 5.5 Å apart.", "r²SCAN": -0.17, "HSE06": -0.15, "DD-PBE0": -0.48, "HISS": -0.62, "HSE06, relaxed": -0.18}, {"member": "cell 6, site 90", "note": "Its charges' forms lie 2.6 Å apart.", "r²SCAN": -1.12, "HSE06": -0.96, "DD-PBE0": -1.28, "HISS": -1.3, "HSE06, relaxed": -0.98}, {"member": "cell 7, site 84", "r²SCAN": -0.98, "HSE06": -0.78, "DD-PBE0": -1.1, "HISS": -1.1, "HSE06, relaxed": -0.79}, {"member": "cell 8, site 85", "r²SCAN": -0.91, "HSE06": -0.79, "DD-PBE0": -1.11, "HISS": -1.16, "HSE06, relaxed": -0.83}], "agreement": {"margin": 0.05, "all methods": {"on_each_member's_sign": {"agree": 8, "disagree": 0}, "on_each_pair's_order": {"agree": 22, "disagree": 2, "too_close_to_tell": 4}}, "HSE06 against r²SCAN": {"on_each_member's_sign": {"agree": 8, "disagree": 0}, "on_each_pair's_order": {"agree": 24, "disagree": 0, "too_close_to_tell": 4}, "mean_difference": 0.129, "mean_absolute_difference_as_percent_of_the_mean_size": 15.4, "mean_absolute_difference_in_changes_between_members_as_percent_of_their_mean_size": 19.1}, "DD-PBE0 against r²SCAN": {"on_each_member's_sign": {"agree": 8, "disagree": 0}, "on_each_pair's_order": {"agree": 24, "disagree": 0, "too_close_to_tell": 4}, "mean_difference": -0.193, "mean_absolute_difference_as_percent_of_the_mean_size": 23.0, "mean_absolute_difference_in_changes_between_members_as_percent_of_their_mean_size": 20.6}, "HISS against r²SCAN": {"on_each_member's_sign": {"agree": 8, "disagree": 0}, "on_each_pair's_order": {"agree": 22, "disagree": 2, "too_close_to_tell": 4}, "mean_difference": -0.236, "mean_absolute_difference_as_percent_of_the_mean_size": 28.2, "mean_absolute_difference_in_changes_between_members_as_percent_of_their_mean_size": 36.4}, "HSE06, relaxed against r²SCAN": {"on_each_member's_sign": {"agree": 8, "disagree": 0}, "on_each_pair's_order": {"agree": 23, "disagree": 1, "too_close_to_tell": 4}, "mean_difference": 0.0888, "mean_absolute_difference_as_percent_of_the_mean_size": 10.9, "mean_absolute_difference_in_changes_between_members_as_percent_of_their_mean_size": 22.2}}}, {"quantity": "the level (+1/0) from the conduction edge, in eV", "methods_and_checks": ["Plane-wave PAW DFT in our DFT code, in periodic amorphous cells of about 72 metal atoms that a learned potential quenched and r²SCAN relaxed. r²SCAN found the structures, and the hybrids are single points there. DD-PBE0 has 1/ε∞ of exact exchange, and HISS is a double range-separated hybrid. Each site is an O that was chosen for having the largest share of its cell's highest filled level in r²SCAN. \"HSE06, relaxed\" is no single point, but has each structure converged again in HSE06. At each charge DFT relaxed starting structures about the site. Where a first round of those gave a form of the wanted sort, with an even number of electrons, a learned potential proposed more. The lowest form of that sort was taken, which needn't be the lowest in the cell. Where hops were searched, it then settled, step by step, into any lower minimum that it reaches with its charge kept, either over less than 0.2 eV or, if that minimum is no hop away, by a way no higher than its lowest hop. The film wasn't annealed about it. No atom comes or goes, and charge 0 is the perfect film. At +2 two O are bonded, as a peroxide. The first starts lay within about 3.5 Å of the chosen O, and were followed wherever they relaxed to. At +1 one hole is trapped, within 4.2 Å of the chosen O, and may lie on other atoms. A single hole counts as trapped if two atoms have at least 0.45 of its spin in r²SCAN, by Hirshfeld's moments. r²SCAN tends to spread a hole, and to distort the film too little about it. It may find none where a hybrid would, and the hybrids' single points may bind one too weakly. That, or a missed form, would make the correlation energy U too low. So a hole was also relaxed in HSE06 directly, with the metals pushed back from one O near the defect, and the spin set there. It began from r²SCAN's lowest minimum, or from the form with no hole, and r²SCAN's starts may include its result. In \"HSE06, relaxed\", levels and comparisons between sites take the lower of the two forms, unless that hole went over 4.2 Å away. Where it's over 0.1 eV the lower, those comparisons leave out the other methods' values that involve this charge, as a film's means always do. They leave out those values in every method where HSE06's hole didn't stay at the defect, and r²SCAN's lies over 0.2 eV above one that spread or went elsewhere. A formation energy has the Fermi level at the same method's conduction edge and has Kumagai and Oba's correction for a charge's images. A level (q/q′) is the Fermi level at which those charges' lowest forms tie. Unless they say otherwise, levels are counted from the same method's conduction edge in the perfect cell, with its atoms at rest, so a positive one is in the band. The valence edge is that cell's highest filled level, and a level under it means that the holes would rather be in the band. Two charges' forms may lie at different places, and what is calculated from both then includes the energy of that move. A site that has no such form, as one that traps nothing, has no value. At 30 sites of ten such defects in three compositions, r²SCAN's search was repeated with up to twice the starts and other random shakes. Of their 55 forms, 51 kept their energy within 0.05 eV. The other four differed by 0.3 to 0.5 eV (20 to 35% of r²SCAN's mean gap), two each way, so a search can miss a lower form. In cells four times as large, relaxed again in r²SCAN at the lower cutoff and with no new search, 55 formation energies moved by 0.13 eV, and 39 levels by 0.12 (root mean squares; both about 9% of that gap). Those of charged added O, of two holes and of two trapped electrons moved by up to 0.5. One lone hole spread further there. At the same structures, 16 r²SCAN levels differed in VASP by 0.04 eV, and 47 formation energies by 0.08 (root mean squares; 3 and 6% of that gap). From each method's conduction edge, 27 two-electron levels of added O, and of N, F or Cl in an O's place, lay on average 0.60 eV higher in r²SCAN than in the RPA with G₀W₀'s edge, and 0.42 higher in HSE06 (20 and 14% of G₀W₀'s gap). DD-PBE0's and HISS's differed from the RPA's by 2 and 4% of it (root mean squares). No energy or level of this defect in an amorphous film was compared with a measurement, so those and their trends with composition are unchecked. We found no sound measured energy of a peroxide of In, Ga or Zn. In crystals, the enthalpies of making Li₂O₂, SrO₂ and BaO₂ from their metals' oxides and O₂ were compared with measured ones, at 298 K and with r²SCAN's harmonic modes. HSE06's were too high by 0.29 eV for each added O (a root mean square; 49% of their size), which misses our bar of 0.2 eV, DD-PBE0's by 49%, HISS's by 41% and r²SCAN's by 27%. HSE06's changes between metals were off by 17% of the measured changes, within our bar of 50%. In crystalline β-Ga₂O₃ a spin resonance is put down to a hole that traps itself on one O, though that is disputed. r²SCAN's search found none there, which is a miss. HSE06's direct relaxation was added after that, and so doesn't count, but traps one, with its level 0.14 eV (3% of the gap) over the valence edge. HSE06's gap of amorphous InGaZnO₄ is 21% under measured ones, and DD-PBE0's and HISS's are 8 to 9% over."], "members": [{"member": "cell 1, site 104", "r²SCAN": -1.27, "HSE06": -1.64, "DD-PBE0": -1.97, "HISS": -2.17, "HSE06, relaxed": -1.67}, {"member": "cell 2, site 106", "r²SCAN": -1.09, "HSE06": -1.42, "DD-PBE0": -1.76, "HISS": -2.0, "HSE06, relaxed": -1.49}, {"member": "cell 3, site 157", "r²SCAN": -1.27, "HSE06": -1.64, "DD-PBE0": -1.97, "HISS": -2.23, "HSE06, relaxed": -1.64}, {"member": "cell 4, site 136", "r²SCAN": -1.26, "HSE06": -1.53, "DD-PBE0": -1.85, "HISS": -1.93, "HSE06, relaxed": -1.55}, {"member": "cell 5, site 118", "note": "Its defect led to a lower form of the cell.", "r²SCAN": -1.7, "HSE06": -1.95, "DD-PBE0": -2.27, "HISS": -2.33, "HSE06, relaxed": -1.95}, {"member": "cell 6, site 90", "r²SCAN": -1.37, "HSE06": -1.77, "DD-PBE0": -2.11, "HISS": -2.38, "HSE06, relaxed": -1.77}, {"member": "cell 7, site 84", "r²SCAN": -1.18, "HSE06": -1.52, "DD-PBE0": -1.85, "HISS": -2.06, "HSE06, relaxed": -1.54}, {"member": "cell 8, site 85", "r²SCAN": -1.22, "HSE06": -1.45, "DD-PBE0": -1.77, "HISS": -1.82, "HSE06, relaxed": -1.48}], "agreement": {"margin": 0.05, "all methods": {"on_each_member's_sign": {"agree": 8, "disagree": 0}, "on_each_pair's_order": {"agree": 16, "disagree": 3, "too_close_to_tell": 9}}, "HSE06 against r²SCAN": {"on_each_member's_sign": {"agree": 8, "disagree": 0}, "on_each_pair's_order": {"agree": 19, "disagree": 0, "too_close_to_tell": 9}, "mean_difference": -0.32, "mean_absolute_difference_as_percent_of_the_mean_size": 24.7, "mean_absolute_difference_in_changes_between_members_as_percent_of_their_mean_size": 39.0}, "DD-PBE0 against r²SCAN": {"on_each_member's_sign": {"agree": 8, "disagree": 0}, "on_each_pair's_order": {"agree": 19, "disagree": 0, "too_close_to_tell": 9}, "mean_difference": -0.649, "mean_absolute_difference_as_percent_of_the_mean_size": 50.1, "mean_absolute_difference_in_changes_between_members_as_percent_of_their_mean_size": 42.9}, "HISS against r²SCAN": {"on_each_member's_sign": {"agree": 8, "disagree": 0}, "on_each_pair's_order": {"agree": 17, "disagree": 3, "too_close_to_tell": 8}, "mean_difference": -0.82, "mean_absolute_difference_as_percent_of_the_mean_size": 63.3, "mean_absolute_difference_in_changes_between_members_as_percent_of_their_mean_size": 97.8}, "HSE06, relaxed against r²SCAN": {"on_each_member's_sign": {"agree": 8, "disagree": 0}, "on_each_pair's_order": {"agree": 18, "disagree": 0, "too_close_to_tell": 10}, "mean_difference": -0.341, "mean_absolute_difference_as_percent_of_the_mean_size": 26.4, "mean_absolute_difference_in_changes_between_members_as_percent_of_their_mean_size": 38.8}}}, {"quantity": "the level (+2/0) over the valence edge, in eV", "methods_and_checks": ["Plane-wave PAW DFT in our DFT code, in periodic amorphous cells of about 72 metal atoms that a learned potential quenched and r²SCAN relaxed. r²SCAN found the structures, and the hybrids are single points there. DD-PBE0 has 1/ε∞ of exact exchange, and HISS is a double range-separated hybrid. Each site is an O that was chosen for having the largest share of its cell's highest filled level in r²SCAN. \"HSE06, relaxed\" is no single point, but has each structure converged again in HSE06. At each charge DFT relaxed starting structures about the site. Where a first round of those gave a form of the wanted sort, with an even number of electrons, a learned potential proposed more. The lowest form of that sort was taken, which needn't be the lowest in the cell. Where hops were searched, it then settled, step by step, into any lower minimum that it reaches with its charge kept, either over less than 0.2 eV or, if that minimum is no hop away, by a way no higher than its lowest hop. The film wasn't annealed about it. No atom comes or goes, and charge 0 is the perfect film. At +2 two O are bonded, as a peroxide. The first starts lay within about 3.5 Å of the chosen O, and were followed wherever they relaxed to. At +1 one hole is trapped, within 4.2 Å of the chosen O, and may lie on other atoms. A single hole counts as trapped if two atoms have at least 0.45 of its spin in r²SCAN, by Hirshfeld's moments. r²SCAN tends to spread a hole, and to distort the film too little about it. It may find none where a hybrid would, and the hybrids' single points may bind one too weakly. That, or a missed form, would make the correlation energy U too low. So a hole was also relaxed in HSE06 directly, with the metals pushed back from one O near the defect, and the spin set there. It began from r²SCAN's lowest minimum, or from the form with no hole, and r²SCAN's starts may include its result. In \"HSE06, relaxed\", levels and comparisons between sites take the lower of the two forms, unless that hole went over 4.2 Å away. Where it's over 0.1 eV the lower, those comparisons leave out the other methods' values that involve this charge, as a film's means always do. They leave out those values in every method where HSE06's hole didn't stay at the defect, and r²SCAN's lies over 0.2 eV above one that spread or went elsewhere. A formation energy has the Fermi level at the same method's conduction edge and has Kumagai and Oba's correction for a charge's images. A level (q/q′) is the Fermi level at which those charges' lowest forms tie. Unless they say otherwise, levels are counted from the same method's conduction edge in the perfect cell, with its atoms at rest, so a positive one is in the band. The valence edge is that cell's highest filled level, and a level under it means that the holes would rather be in the band. Two charges' forms may lie at different places, and what is calculated from both then includes the energy of that move. A site that has no such form, as one that traps nothing, has no value. At 30 sites of ten such defects in three compositions, r²SCAN's search was repeated with up to twice the starts and other random shakes. Of their 55 forms, 51 kept their energy within 0.05 eV. The other four differed by 0.3 to 0.5 eV (20 to 35% of r²SCAN's mean gap), two each way, so a search can miss a lower form. In cells four times as large, relaxed again in r²SCAN at the lower cutoff and with no new search, 55 formation energies moved by 0.13 eV, and 39 levels by 0.12 (root mean squares; both about 9% of that gap). Those of charged added O, of two holes and of two trapped electrons moved by up to 0.5. One lone hole spread further there. At the same structures, 16 r²SCAN levels differed in VASP by 0.04 eV, and 47 formation energies by 0.08 (root mean squares; 3 and 6% of that gap). From each method's conduction edge, 27 two-electron levels of added O, and of N, F or Cl in an O's place, lay on average 0.60 eV higher in r²SCAN than in the RPA with G₀W₀'s edge, and 0.42 higher in HSE06 (20 and 14% of G₀W₀'s gap). DD-PBE0's and HISS's differed from the RPA's by 2 and 4% of it (root mean squares). No energy or level of this defect in an amorphous film was compared with a measurement, so those and their trends with composition are unchecked. We found no sound measured energy of a peroxide of In, Ga or Zn. In crystals, the enthalpies of making Li₂O₂, SrO₂ and BaO₂ from their metals' oxides and O₂ were compared with measured ones, at 298 K and with r²SCAN's harmonic modes. HSE06's were too high by 0.29 eV for each added O (a root mean square; 49% of their size), which misses our bar of 0.2 eV, DD-PBE0's by 49%, HISS's by 41% and r²SCAN's by 27%. HSE06's changes between metals were off by 17% of the measured changes, within our bar of 50%. In crystalline β-Ga₂O₃ a spin resonance is put down to a hole that traps itself on one O, though that is disputed. r²SCAN's search found none there, which is a miss. HSE06's direct relaxation was added after that, and so doesn't count, but traps one, with its level 0.14 eV (3% of the gap) over the valence edge. HSE06's gap of amorphous InGaZnO₄ is 21% under measured ones, and DD-PBE0's and HISS's are 8 to 9% over."], "members": [{"member": "cell 1, site 104", "r²SCAN": 0.06, "HSE06": 0.97, "DD-PBE0": 1.39, "HISS": 1.52, "HSE06, relaxed": 1.0}, {"member": "cell 2, site 106", "r²SCAN": 0.45, "HSE06": 1.31, "DD-PBE0": 1.72, "HISS": 1.78, "HSE06, relaxed": 1.35}, {"member": "cell 3, site 157", "r²SCAN": 0.22, "HSE06": 1.08, "DD-PBE0": 1.5, "HISS": 1.55, "HSE06, relaxed": 1.1}, {"member": "cell 4, site 136", "r²SCAN": 0.2, "HSE06": 1.08, "DD-PBE0": 1.49, "HISS": 1.61, "HSE06, relaxed": 1.09}, {"member": "cell 5, site 118", "note": "Its defect led to a lower form of the cell.", "r²SCAN": 0.28, "HSE06": 1.11, "DD-PBE0": 1.53, "HISS": 1.61, "HSE06, relaxed": 1.17}, {"member": "cell 6, site 90", "r²SCAN": 0.14, "HSE06": 1.0, "DD-PBE0": 1.41, "HISS": 1.45, "HSE06, relaxed": 1.03}, {"member": "cell 7, site 84", "r²SCAN": 0.19, "HSE06": 1.13, "DD-PBE0": 1.54, "HISS": 1.67, "HSE06, relaxed": 1.17}, {"member": "cell 8, site 85", "r²SCAN": 0.26, "HSE06": 1.17, "DD-PBE0": 1.59, "HISS": 1.74, "HSE06, relaxed": 1.17}], "agreement": {"margin": 0.05, "all methods": {"on_each_member's_sign": {"agree": 8, "disagree": 0}, "on_each_pair's_order": {"agree": 15, "disagree": 2, "too_close_to_tell": 11}}, "HSE06 against r²SCAN": {"on_each_member's_sign": {"agree": 8, "disagree": 0}, "on_each_pair's_order": {"agree": 17, "disagree": 0, "too_close_to_tell": 11}, "mean_difference": 0.881, "mean_absolute_difference_as_percent_of_the_mean_size": 391.7, "mean_absolute_difference_in_changes_between_members_as_percent_of_their_mean_size": 32.5}, "DD-PBE0 against r²SCAN": {"on_each_member's_sign": {"agree": 8, "disagree": 0}, "on_each_pair's_order": {"agree": 17, "disagree": 0, "too_close_to_tell": 11}, "mean_difference": 1.3, "mean_absolute_difference_as_percent_of_the_mean_size": 576.1, "mean_absolute_difference_in_changes_between_members_as_percent_of_their_mean_size": 32.5}, "HISS against r²SCAN": {"on_each_member's_sign": {"agree": 8, "disagree": 0}, "on_each_pair's_order": {"agree": 17, "disagree": 2, "too_close_to_tell": 9}, "mean_difference": 1.39, "mean_absolute_difference_as_percent_of_the_mean_size": 618.3, "mean_absolute_difference_in_changes_between_members_as_percent_of_their_mean_size": 65.8}, "HSE06, relaxed against r²SCAN": {"on_each_member's_sign": {"agree": 8, "disagree": 0}, "on_each_pair's_order": {"agree": 19, "disagree": 0, "too_close_to_tell": 9}, "mean_difference": 0.91, "mean_absolute_difference_as_percent_of_the_mean_size": 404.4, "mean_absolute_difference_in_changes_between_members_as_percent_of_their_mean_size": 27.9}}}, {"quantity": "the level (+2/+1) over the valence edge, in eV", "methods_and_checks": ["Plane-wave PAW DFT in our DFT code, in periodic amorphous cells of about 72 metal atoms that a learned potential quenched and r²SCAN relaxed. r²SCAN found the structures, and the hybrids are single points there. DD-PBE0 has 1/ε∞ of exact exchange, and HISS is a double range-separated hybrid. Each site is an O that was chosen for having the largest share of its cell's highest filled level in r²SCAN. \"HSE06, relaxed\" is no single point, but has each structure converged again in HSE06. At each charge DFT relaxed starting structures about the site. Where a first round of those gave a form of the wanted sort, with an even number of electrons, a learned potential proposed more. The lowest form of that sort was taken, which needn't be the lowest in the cell. Where hops were searched, it then settled, step by step, into any lower minimum that it reaches with its charge kept, either over less than 0.2 eV or, if that minimum is no hop away, by a way no higher than its lowest hop. The film wasn't annealed about it. No atom comes or goes, and charge 0 is the perfect film. At +2 two O are bonded, as a peroxide. The first starts lay within about 3.5 Å of the chosen O, and were followed wherever they relaxed to. At +1 one hole is trapped, within 4.2 Å of the chosen O, and may lie on other atoms. A single hole counts as trapped if two atoms have at least 0.45 of its spin in r²SCAN, by Hirshfeld's moments. r²SCAN tends to spread a hole, and to distort the film too little about it. It may find none where a hybrid would, and the hybrids' single points may bind one too weakly. That, or a missed form, would make the correlation energy U too low. So a hole was also relaxed in HSE06 directly, with the metals pushed back from one O near the defect, and the spin set there. It began from r²SCAN's lowest minimum, or from the form with no hole, and r²SCAN's starts may include its result. In \"HSE06, relaxed\", levels and comparisons between sites take the lower of the two forms, unless that hole went over 4.2 Å away. Where it's over 0.1 eV the lower, those comparisons leave out the other methods' values that involve this charge, as a film's means always do. They leave out those values in every method where HSE06's hole didn't stay at the defect, and r²SCAN's lies over 0.2 eV above one that spread or went elsewhere. A formation energy has the Fermi level at the same method's conduction edge and has Kumagai and Oba's correction for a charge's images. A level (q/q′) is the Fermi level at which those charges' lowest forms tie. Unless they say otherwise, levels are counted from the same method's conduction edge in the perfect cell, with its atoms at rest, so a positive one is in the band. The valence edge is that cell's highest filled level, and a level under it means that the holes would rather be in the band. Two charges' forms may lie at different places, and what is calculated from both then includes the energy of that move. A site that has no such form, as one that traps nothing, has no value. At 30 sites of ten such defects in three compositions, r²SCAN's search was repeated with up to twice the starts and other random shakes. Of their 55 forms, 51 kept their energy within 0.05 eV. The other four differed by 0.3 to 0.5 eV (20 to 35% of r²SCAN's mean gap), two each way, so a search can miss a lower form. In cells four times as large, relaxed again in r²SCAN at the lower cutoff and with no new search, 55 formation energies moved by 0.13 eV, and 39 levels by 0.12 (root mean squares; both about 9% of that gap). Those of charged added O, of two holes and of two trapped electrons moved by up to 0.5. One lone hole spread further there. At the same structures, 16 r²SCAN levels differed in VASP by 0.04 eV, and 47 formation energies by 0.08 (root mean squares; 3 and 6% of that gap). From each method's conduction edge, 27 two-electron levels of added O, and of N, F or Cl in an O's place, lay on average 0.60 eV higher in r²SCAN than in the RPA with G₀W₀'s edge, and 0.42 higher in HSE06 (20 and 14% of G₀W₀'s gap). DD-PBE0's and HISS's differed from the RPA's by 2 and 4% of it (root mean squares). No energy or level of this defect in an amorphous film was compared with a measurement, so those and their trends with composition are unchecked. We found no sound measured energy of a peroxide of In, Ga or Zn. In crystals, the enthalpies of making Li₂O₂, SrO₂ and BaO₂ from their metals' oxides and O₂ were compared with measured ones, at 298 K and with r²SCAN's harmonic modes. HSE06's were too high by 0.29 eV for each added O (a root mean square; 49% of their size), which misses our bar of 0.2 eV, DD-PBE0's by 49%, HISS's by 41% and r²SCAN's by 27%. HSE06's changes between metals were off by 17% of the measured changes, within our bar of 50%. In crystalline β-Ga₂O₃ a spin resonance is put down to a hole that traps itself on one O, though that is disputed. r²SCAN's search found none there, which is a miss. HSE06's direct relaxation was added after that, and so doesn't count, but traps one, with its level 0.14 eV (3% of the gap) over the valence edge. HSE06's gap of amorphous InGaZnO₄ is 21% under measured ones, and DD-PBE0's and HISS's are 8 to 9% over."], "members": [{"member": "cell 1, site 104", "r²SCAN": 0.13, "HSE06": 1.32, "DD-PBE0": 1.75, "HISS": 1.99, "HSE06, relaxed": 1.34}, {"member": "cell 2, site 106", "note": "Its charges' forms lie 2.1 Å apart.", "r²SCAN": 0.68, "HSE06": 1.76, "DD-PBE0": 2.18, "HISS": 2.34, "HSE06, relaxed": 1.8}, {"member": "cell 3, site 157", "r²SCAN": 0.44, "HSE06": 1.54, "DD-PBE0": 1.96, "HISS": 2.12, "HSE06, relaxed": 1.54}, {"member": "cell 4, site 136", "r²SCAN": 0.37, "HSE06": 1.43, "DD-PBE0": 1.85, "HISS": 1.96, "HSE06, relaxed": 1.42}, {"member": "cell 5, site 118", "note": "Its defect led to a lower form of the cell. Its charges' forms lie 5.5 Å apart.", "r²SCAN": 1.05, "HSE06": 2.01, "DD-PBE0": 2.42, "HISS": 2.47, "HSE06, relaxed": 2.05}, {"member": "cell 6, site 90", "note": "Its charges' forms lie 2.6 Å apart.", "r²SCAN": 0.27, "HSE06": 1.41, "DD-PBE0": 1.83, "HISS": 1.99, "HSE06, relaxed": 1.43}, {"member": "cell 7, site 84", "r²SCAN": 0.29, "HSE06": 1.5, "DD-PBE0": 1.92, "HISS": 2.14, "HSE06, relaxed": 1.55}, {"member": "cell 8, site 85", "r²SCAN": 0.41, "HSE06": 1.5, "DD-PBE0": 1.92, "HISS": 2.07, "HSE06, relaxed": 1.49}], "agreement": {"margin": 0.05, "all methods": {"on_each_member's_sign": {"agree": 8, "disagree": 0}, "on_each_pair's_order": {"agree": 19, "disagree": 2, "too_close_to_tell": 7}}, "HSE06 against r²SCAN": {"on_each_member's_sign": {"agree": 8, "disagree": 0}, "on_each_pair's_order": {"agree": 21, "disagree": 1, "too_close_to_tell": 6}, "mean_difference": 1.1, "mean_absolute_difference_as_percent_of_the_mean_size": 242.6, "mean_absolute_difference_in_changes_between_members_as_percent_of_their_mean_size": 28.8}, "DD-PBE0 against r²SCAN": {"on_each_member's_sign": {"agree": 8, "disagree": 0}, "on_each_pair's_order": {"agree": 21, "disagree": 1, "too_close_to_tell": 6}, "mean_difference": 1.52, "mean_absolute_difference_as_percent_of_the_mean_size": 334.9, "mean_absolute_difference_in_changes_between_members_as_percent_of_their_mean_size": 30.2}, "HISS against r²SCAN": {"on_each_member's_sign": {"agree": 8, "disagree": 0}, "on_each_pair's_order": {"agree": 19, "disagree": 2, "too_close_to_tell": 7}, "mean_difference": 1.68, "mean_absolute_difference_as_percent_of_the_mean_size": 369.2, "mean_absolute_difference_in_changes_between_members_as_percent_of_their_mean_size": 51.0}, "HSE06, relaxed against r²SCAN": {"on_each_member's_sign": {"agree": 8, "disagree": 0}, "on_each_pair's_order": {"agree": 21, "disagree": 2, "too_close_to_tell": 5}, "mean_difference": 1.12, "mean_absolute_difference_as_percent_of_the_mean_size": 246.7, "mean_absolute_difference_in_changes_between_members_as_percent_of_their_mean_size": 32.1}}}, {"quantity": "the level (+1/0) over the valence edge, in eV", "methods_and_checks": ["Plane-wave PAW DFT in our DFT code, in periodic amorphous cells of about 72 metal atoms that a learned potential quenched and r²SCAN relaxed. r²SCAN found the structures, and the hybrids are single points there. DD-PBE0 has 1/ε∞ of exact exchange, and HISS is a double range-separated hybrid. Each site is an O that was chosen for having the largest share of its cell's highest filled level in r²SCAN. \"HSE06, relaxed\" is no single point, but has each structure converged again in HSE06. At each charge DFT relaxed starting structures about the site. Where a first round of those gave a form of the wanted sort, with an even number of electrons, a learned potential proposed more. The lowest form of that sort was taken, which needn't be the lowest in the cell. Where hops were searched, it then settled, step by step, into any lower minimum that it reaches with its charge kept, either over less than 0.2 eV or, if that minimum is no hop away, by a way no higher than its lowest hop. The film wasn't annealed about it. No atom comes or goes, and charge 0 is the perfect film. At +2 two O are bonded, as a peroxide. The first starts lay within about 3.5 Å of the chosen O, and were followed wherever they relaxed to. At +1 one hole is trapped, within 4.2 Å of the chosen O, and may lie on other atoms. A single hole counts as trapped if two atoms have at least 0.45 of its spin in r²SCAN, by Hirshfeld's moments. r²SCAN tends to spread a hole, and to distort the film too little about it. It may find none where a hybrid would, and the hybrids' single points may bind one too weakly. That, or a missed form, would make the correlation energy U too low. So a hole was also relaxed in HSE06 directly, with the metals pushed back from one O near the defect, and the spin set there. It began from r²SCAN's lowest minimum, or from the form with no hole, and r²SCAN's starts may include its result. In \"HSE06, relaxed\", levels and comparisons between sites take the lower of the two forms, unless that hole went over 4.2 Å away. Where it's over 0.1 eV the lower, those comparisons leave out the other methods' values that involve this charge, as a film's means always do. They leave out those values in every method where HSE06's hole didn't stay at the defect, and r²SCAN's lies over 0.2 eV above one that spread or went elsewhere. A formation energy has the Fermi level at the same method's conduction edge and has Kumagai and Oba's correction for a charge's images. A level (q/q′) is the Fermi level at which those charges' lowest forms tie. Unless they say otherwise, levels are counted from the same method's conduction edge in the perfect cell, with its atoms at rest, so a positive one is in the band. The valence edge is that cell's highest filled level, and a level under it means that the holes would rather be in the band. Two charges' forms may lie at different places, and what is calculated from both then includes the energy of that move. A site that has no such form, as one that traps nothing, has no value. At 30 sites of ten such defects in three compositions, r²SCAN's search was repeated with up to twice the starts and other random shakes. Of their 55 forms, 51 kept their energy within 0.05 eV. The other four differed by 0.3 to 0.5 eV (20 to 35% of r²SCAN's mean gap), two each way, so a search can miss a lower form. In cells four times as large, relaxed again in r²SCAN at the lower cutoff and with no new search, 55 formation energies moved by 0.13 eV, and 39 levels by 0.12 (root mean squares; both about 9% of that gap). Those of charged added O, of two holes and of two trapped electrons moved by up to 0.5. One lone hole spread further there. At the same structures, 16 r²SCAN levels differed in VASP by 0.04 eV, and 47 formation energies by 0.08 (root mean squares; 3 and 6% of that gap). From each method's conduction edge, 27 two-electron levels of added O, and of N, F or Cl in an O's place, lay on average 0.60 eV higher in r²SCAN than in the RPA with G₀W₀'s edge, and 0.42 higher in HSE06 (20 and 14% of G₀W₀'s gap). DD-PBE0's and HISS's differed from the RPA's by 2 and 4% of it (root mean squares). No energy or level of this defect in an amorphous film was compared with a measurement, so those and their trends with composition are unchecked. We found no sound measured energy of a peroxide of In, Ga or Zn. In crystals, the enthalpies of making Li₂O₂, SrO₂ and BaO₂ from their metals' oxides and O₂ were compared with measured ones, at 298 K and with r²SCAN's harmonic modes. HSE06's were too high by 0.29 eV for each added O (a root mean square; 49% of their size), which misses our bar of 0.2 eV, DD-PBE0's by 49%, HISS's by 41% and r²SCAN's by 27%. HSE06's changes between metals were off by 17% of the measured changes, within our bar of 50%. In crystalline β-Ga₂O₃ a spin resonance is put down to a hole that traps itself on one O, though that is disputed. r²SCAN's search found none there, which is a miss. HSE06's direct relaxation was added after that, and so doesn't count, but traps one, with its level 0.14 eV (3% of the gap) over the valence edge. HSE06's gap of amorphous InGaZnO₄ is 21% under measured ones, and DD-PBE0's and HISS's are 8 to 9% over."], "members": [{"member": "cell 1, site 104", "r²SCAN": -0.01, "HSE06": 0.62, "DD-PBE0": 1.03, "HISS": 1.05, "HSE06, relaxed": 0.67}, {"member": "cell 2, site 106", "r²SCAN": 0.22, "HSE06": 0.86, "DD-PBE0": 1.26, "HISS": 1.21, "HSE06, relaxed": 0.9}, {"member": "cell 3, site 157", "r²SCAN": 0.01, "HSE06": 0.63, "DD-PBE0": 1.03, "HISS": 0.97, "HSE06, relaxed": 0.66}, {"member": "cell 4, site 136", "r²SCAN": 0.04, "HSE06": 0.73, "DD-PBE0": 1.14, "HISS": 1.26, "HSE06, relaxed": 0.75}, {"member": "cell 5, site 118", "note": "Its defect led to a lower form of the cell.", "r²SCAN": -0.48, "HSE06": 0.22, "DD-PBE0": 0.63, "HISS": 0.76, "HSE06, relaxed": 0.28}, {"member": "cell 6, site 90", "r²SCAN": 0.01, "HSE06": 0.6, "DD-PBE0": 1.0, "HISS": 0.91, "HSE06, relaxed": 0.64}, {"member": "cell 7, site 84", "r²SCAN": 0.09, "HSE06": 0.76, "DD-PBE0": 1.17, "HISS": 1.19, "HSE06, relaxed": 0.8}, {"member": "cell 8, site 85", "r²SCAN": 0.1, "HSE06": 0.84, "DD-PBE0": 1.26, "HISS": 1.41, "HSE06, relaxed": 0.84}], "agreement": {"margin": 0.05, "all methods": {"on_each_member's_sign": {"agree": 3, "disagree": 1, "too_close_to_tell": 4}, "on_each_pair's_order": {"agree": 17, "disagree": 1, "too_close_to_tell": 10}}, "HSE06 against r²SCAN": {"on_each_member's_sign": {"agree": 3, "disagree": 1, "too_close_to_tell": 4}, "on_each_pair's_order": {"agree": 19, "disagree": 0, "too_close_to_tell": 9}, "mean_difference": 0.66, "mean_absolute_difference_as_percent_of_the_mean_size": 550.0, "mean_absolute_difference_in_changes_between_members_as_percent_of_their_mean_size": 29.0}, "DD-PBE0 against r²SCAN": {"on_each_member's_sign": {"agree": 3, "disagree": 1, "too_close_to_tell": 4}, "on_each_pair's_order": {"agree": 19, "disagree": 0, "too_close_to_tell": 9}, "mean_difference": 1.07, "mean_absolute_difference_as_percent_of_the_mean_size": 889.6, "mean_absolute_difference_in_changes_between_members_as_percent_of_their_mean_size": 32.5}, "HISS against r²SCAN": {"on_each_member's_sign": {"agree": 3, "disagree": 1, "too_close_to_tell": 4}, "on_each_pair's_order": {"agree": 17, "disagree": 1, "too_close_to_tell": 10}, "mean_difference": 1.1, "mean_absolute_difference_as_percent_of_the_mean_size": 914.6, "mean_absolute_difference_in_changes_between_members_as_percent_of_their_mean_size": 87.4}, "HSE06, relaxed against r²SCAN": {"on_each_member's_sign": {"agree": 3, "disagree": 1, "too_close_to_tell": 4}, "on_each_pair's_order": {"agree": 20, "disagree": 0, "too_close_to_tell": 8}, "mean_difference": 0.695, "mean_absolute_difference_as_percent_of_the_mean_size": 579.2, "mean_absolute_difference_in_changes_between_members_as_percent_of_their_mean_size": 25.9}}}, {"quantity": "the correlation energy U, which is the second electron's level less the first's, in eV", "methods_and_checks": ["Plane-wave PAW DFT in our DFT code, in periodic amorphous cells of about 72 metal atoms that a learned potential quenched and r²SCAN relaxed. r²SCAN found the structures, and the hybrids are single points there. DD-PBE0 has 1/ε∞ of exact exchange, and HISS is a double range-separated hybrid. Each site is an O that was chosen for having the largest share of its cell's highest filled level in r²SCAN. \"HSE06, relaxed\" is no single point, but has each structure converged again in HSE06. At each charge DFT relaxed starting structures about the site. Where a first round of those gave a form of the wanted sort, with an even number of electrons, a learned potential proposed more. The lowest form of that sort was taken, which needn't be the lowest in the cell. Where hops were searched, it then settled, step by step, into any lower minimum that it reaches with its charge kept, either over less than 0.2 eV or, if that minimum is no hop away, by a way no higher than its lowest hop. The film wasn't annealed about it. No atom comes or goes, and charge 0 is the perfect film. At +2 two O are bonded, as a peroxide. The first starts lay within about 3.5 Å of the chosen O, and were followed wherever they relaxed to. At +1 one hole is trapped, within 4.2 Å of the chosen O, and may lie on other atoms. A single hole counts as trapped if two atoms have at least 0.45 of its spin in r²SCAN, by Hirshfeld's moments. r²SCAN tends to spread a hole, and to distort the film too little about it. It may find none where a hybrid would, and the hybrids' single points may bind one too weakly. That, or a missed form, would make the correlation energy U too low. So a hole was also relaxed in HSE06 directly, with the metals pushed back from one O near the defect, and the spin set there. It began from r²SCAN's lowest minimum, or from the form with no hole, and r²SCAN's starts may include its result. In \"HSE06, relaxed\", levels and comparisons between sites take the lower of the two forms, unless that hole went over 4.2 Å away. Where it's over 0.1 eV the lower, those comparisons leave out the other methods' values that involve this charge, as a film's means always do. They leave out those values in every method where HSE06's hole didn't stay at the defect, and r²SCAN's lies over 0.2 eV above one that spread or went elsewhere. A formation energy has the Fermi level at the same method's conduction edge and has Kumagai and Oba's correction for a charge's images. A level (q/q′) is the Fermi level at which those charges' lowest forms tie. Unless they say otherwise, levels are counted from the same method's conduction edge in the perfect cell, with its atoms at rest, so a positive one is in the band. The valence edge is that cell's highest filled level, and a level under it means that the holes would rather be in the band. Two charges' forms may lie at different places, and what is calculated from both then includes the energy of that move. A site that has no such form, as one that traps nothing, has no value. At 30 sites of ten such defects in three compositions, r²SCAN's search was repeated with up to twice the starts and other random shakes. Of their 55 forms, 51 kept their energy within 0.05 eV. The other four differed by 0.3 to 0.5 eV (20 to 35% of r²SCAN's mean gap), two each way, so a search can miss a lower form. In cells four times as large, relaxed again in r²SCAN at the lower cutoff and with no new search, 55 formation energies moved by 0.13 eV, and 39 levels by 0.12 (root mean squares; both about 9% of that gap). Those of charged added O, of two holes and of two trapped electrons moved by up to 0.5. One lone hole spread further there. At the same structures, 16 r²SCAN levels differed in VASP by 0.04 eV, and 47 formation energies by 0.08 (root mean squares; 3 and 6% of that gap). From each method's conduction edge, 27 two-electron levels of added O, and of N, F or Cl in an O's place, lay on average 0.60 eV higher in r²SCAN than in the RPA with G₀W₀'s edge, and 0.42 higher in HSE06 (20 and 14% of G₀W₀'s gap). DD-PBE0's and HISS's differed from the RPA's by 2 and 4% of it (root mean squares). No energy or level of this defect in an amorphous film was compared with a measurement, so those and their trends with composition are unchecked. We found no sound measured energy of a peroxide of In, Ga or Zn. In crystals, the enthalpies of making Li₂O₂, SrO₂ and BaO₂ from their metals' oxides and O₂ were compared with measured ones, at 298 K and with r²SCAN's harmonic modes. HSE06's were too high by 0.29 eV for each added O (a root mean square; 49% of their size), which misses our bar of 0.2 eV, DD-PBE0's by 49%, HISS's by 41% and r²SCAN's by 27%. HSE06's changes between metals were off by 17% of the measured changes, within our bar of 50%. In crystalline β-Ga₂O₃ a spin resonance is put down to a hole that traps itself on one O, though that is disputed. r²SCAN's search found none there, which is a miss. HSE06's direct relaxation was added after that, and so doesn't count, but traps one, with its level 0.14 eV (3% of the gap) over the valence edge. HSE06's gap of amorphous InGaZnO₄ is 21% under measured ones, and DD-PBE0's and HISS's are 8 to 9% over."], "members": [{"member": "cell 1, site 104", "r²SCAN": -0.14, "HSE06": -0.7, "DD-PBE0": -0.72, "HISS": -0.93, "HSE06, relaxed": -0.67}, {"member": "cell 2, site 106", "note": "Its charges' forms lie 2.1 Å apart.", "r²SCAN": -0.45, "HSE06": -0.9, "DD-PBE0": -0.92, "HISS": -1.14, "HSE06, relaxed": -0.91}, {"member": "cell 3, site 157", "r²SCAN": -0.43, "HSE06": -0.92, "DD-PBE0": -0.93, "HISS": -1.15, "HSE06, relaxed": -0.88}, {"member": "cell 4, site 136", "r²SCAN": -0.34, "HSE06": -0.71, "DD-PBE0": -0.71, "HISS": -0.7, "HSE06, relaxed": -0.67}, {"member": "cell 5, site 118", "note": "Its defect led to a lower form of the cell. Its charges' forms lie 5.5 Å apart.", "r²SCAN": -1.53, "HSE06": -1.79, "DD-PBE0": -1.78, "HISS": -1.71, "HSE06, relaxed": -1.77}, {"member": "cell 6, site 90", "note": "Its charges' forms lie 2.6 Å apart.", "r²SCAN": -0.25, "HSE06": -0.81, "DD-PBE0": -0.83, "HISS": -1.08, "HSE06, relaxed": -0.79}, {"member": "cell 7, site 84", "r²SCAN": -0.2, "HSE06": -0.74, "DD-PBE0": -0.75, "HISS": -0.96, "HSE06, relaxed": -0.75}, {"member": "cell 8, site 85", "r²SCAN": -0.31, "HSE06": -0.66, "DD-PBE0": -0.66, "HISS": -0.66, "HSE06, relaxed": -0.65}], "agreement": {"margin": 0.05, "all methods": {"on_each_member's_sign": {"agree": 8, "disagree": 0}, "on_each_pair's_order": {"agree": 18, "disagree": 6, "too_close_to_tell": 4}}, "HSE06 against r²SCAN": {"on_each_member's_sign": {"agree": 8, "disagree": 0}, "on_each_pair's_order": {"agree": 18, "disagree": 3, "too_close_to_tell": 7}, "mean_difference": -0.448, "mean_absolute_difference_as_percent_of_the_mean_size": 98.1, "mean_absolute_difference_in_changes_between_members_as_percent_of_their_mean_size": 32.0}, "DD-PBE0 against r²SCAN": {"on_each_member's_sign": {"agree": 8, "disagree": 0}, "on_each_pair's_order": {"agree": 18, "disagree": 4, "too_close_to_tell": 6}, "mean_difference": -0.456, "mean_absolute_difference_as_percent_of_the_mean_size": 100.0, "mean_absolute_difference_in_changes_between_members_as_percent_of_their_mean_size": 34.9}, "HISS against r²SCAN": {"on_each_member's_sign": {"agree": 8, "disagree": 0}, "on_each_pair's_order": {"agree": 18, "disagree": 6, "too_close_to_tell": 4}, "mean_difference": -0.585, "mean_absolute_difference_as_percent_of_the_mean_size": 128.2, "mean_absolute_difference_in_changes_between_members_as_percent_of_their_mean_size": 69.1}, "HSE06, relaxed against r²SCAN": {"on_each_member's_sign": {"agree": 8, "disagree": 0}, "on_each_pair's_order": {"agree": 19, "disagree": 4, "too_close_to_tell": 5}, "mean_difference": -0.43, "mean_absolute_difference_as_percent_of_the_mean_size": 94.2, "mean_absolute_difference_in_changes_between_members_as_percent_of_their_mean_size": 32.9}}}, {"quantity": "the formation energy at charge +2, in eV", "methods_and_checks": ["Plane-wave PAW DFT in our DFT code, in periodic amorphous cells of about 72 metal atoms that a learned potential quenched and r²SCAN relaxed. r²SCAN found the structures, and the hybrids are single points there. DD-PBE0 has 1/ε∞ of exact exchange, and HISS is a double range-separated hybrid. Each site is an O that was chosen for having the largest share of its cell's highest filled level in r²SCAN. \"HSE06, relaxed\" is no single point, but has each structure converged again in HSE06. At each charge DFT relaxed starting structures about the site. Where a first round of those gave a form of the wanted sort, with an even number of electrons, a learned potential proposed more. The lowest form of that sort was taken, which needn't be the lowest in the cell. Where hops were searched, it then settled, step by step, into any lower minimum that it reaches with its charge kept, either over less than 0.2 eV or, if that minimum is no hop away, by a way no higher than its lowest hop. The film wasn't annealed about it. No atom comes or goes, and charge 0 is the perfect film. At +2 two O are bonded, as a peroxide. The first starts lay within about 3.5 Å of the chosen O, and were followed wherever they relaxed to. At +1 one hole is trapped, within 4.2 Å of the chosen O, and may lie on other atoms. A single hole counts as trapped if two atoms have at least 0.45 of its spin in r²SCAN, by Hirshfeld's moments. r²SCAN tends to spread a hole, and to distort the film too little about it. It may find none where a hybrid would, and the hybrids' single points may bind one too weakly. That, or a missed form, would make the correlation energy U too low. So a hole was also relaxed in HSE06 directly, with the metals pushed back from one O near the defect, and the spin set there. It began from r²SCAN's lowest minimum, or from the form with no hole, and r²SCAN's starts may include its result. In \"HSE06, relaxed\", levels and comparisons between sites take the lower of the two forms, unless that hole went over 4.2 Å away. Where it's over 0.1 eV the lower, those comparisons leave out the other methods' values that involve this charge, as a film's means always do. They leave out those values in every method where HSE06's hole didn't stay at the defect, and r²SCAN's lies over 0.2 eV above one that spread or went elsewhere. A formation energy has the Fermi level at the same method's conduction edge and has Kumagai and Oba's correction for a charge's images. A level (q/q′) is the Fermi level at which those charges' lowest forms tie. Unless they say otherwise, levels are counted from the same method's conduction edge in the perfect cell, with its atoms at rest, so a positive one is in the band. The valence edge is that cell's highest filled level, and a level under it means that the holes would rather be in the band. Two charges' forms may lie at different places, and what is calculated from both then includes the energy of that move. A site that has no such form, as one that traps nothing, has no value. At 30 sites of ten such defects in three compositions, r²SCAN's search was repeated with up to twice the starts and other random shakes. Of their 55 forms, 51 kept their energy within 0.05 eV. The other four differed by 0.3 to 0.5 eV (20 to 35% of r²SCAN's mean gap), two each way, so a search can miss a lower form. In cells four times as large, relaxed again in r²SCAN at the lower cutoff and with no new search, 55 formation energies moved by 0.13 eV, and 39 levels by 0.12 (root mean squares; both about 9% of that gap). Those of charged added O, of two holes and of two trapped electrons moved by up to 0.5. One lone hole spread further there. At the same structures, 16 r²SCAN levels differed in VASP by 0.04 eV, and 47 formation energies by 0.08 (root mean squares; 3 and 6% of that gap). From each method's conduction edge, 27 two-electron levels of added O, and of N, F or Cl in an O's place, lay on average 0.60 eV higher in r²SCAN than in the RPA with G₀W₀'s edge, and 0.42 higher in HSE06 (20 and 14% of G₀W₀'s gap). DD-PBE0's and HISS's differed from the RPA's by 2 and 4% of it (root mean squares). No energy or level of this defect in an amorphous film was compared with a measurement, so those and their trends with composition are unchecked. We found no sound measured energy of a peroxide of In, Ga or Zn. In crystals, the enthalpies of making Li₂O₂, SrO₂ and BaO₂ from their metals' oxides and O₂ were compared with measured ones, at 298 K and with r²SCAN's harmonic modes. HSE06's were too high by 0.29 eV for each added O (a root mean square; 49% of their size), which misses our bar of 0.2 eV, DD-PBE0's by 49%, HISS's by 41% and r²SCAN's by 27%. HSE06's changes between metals were off by 17% of the measured changes, within our bar of 50%. In crystalline β-Ga₂O₃ a spin resonance is put down to a hole that traps itself on one O, though that is disputed. r²SCAN's search found none there, which is a miss. HSE06's direct relaxation was added after that, and so doesn't count, but traps one, with its level 0.14 eV (3% of the gap) over the valence edge. HSE06's gap of amorphous InGaZnO₄ is 21% under measured ones, and DD-PBE0's and HISS's are 8 to 9% over."], "members": [{"member": "cell 1, site 104", "r²SCAN": 2.4, "HSE06": 2.58, "DD-PBE0": 3.23, "HISS": 3.41, "HSE06, relaxed": 2.66}, {"member": "cell 2, site 106", "r²SCAN": 1.72, "HSE06": 1.93, "DD-PBE0": 2.59, "HISS": 2.87, "HSE06, relaxed": 2.07}, {"member": "cell 3, site 157", "r²SCAN": 2.11, "HSE06": 2.36, "DD-PBE0": 3.01, "HISS": 3.31, "HSE06, relaxed": 2.41}, {"member": "cell 4, site 136", "r²SCAN": 2.18, "HSE06": 2.35, "DD-PBE0": 2.99, "HISS": 3.15, "HSE06, relaxed": 2.42}, {"member": "cell 5, site 118", "note": "Its defect led to a lower form of the cell.", "r²SCAN": 1.87, "HSE06": 2.1, "DD-PBE0": 2.75, "HISS": 2.95, "HSE06, relaxed": 2.12}, {"member": "cell 6, site 90", "r²SCAN": 2.49, "HSE06": 2.73, "DD-PBE0": 3.38, "HISS": 3.68, "HSE06, relaxed": 2.75}, {"member": "cell 7, site 84", "r²SCAN": 2.16, "HSE06": 2.3, "DD-PBE0": 2.95, "HISS": 3.16, "HSE06, relaxed": 2.33}, {"member": "cell 8, site 85", "r²SCAN": 2.13, "HSE06": 2.24, "DD-PBE0": 2.88, "HISS": 2.97, "HSE06, relaxed": 2.31}], "agreement": {"margin": 0.05, "all methods": {"on_each_member's_sign": {"agree": 8, "disagree": 0}, "on_each_pair's_order": {"agree": 20, "disagree": 1, "too_close_to_tell": 7}}, "HSE06 against r²SCAN": {"on_each_member's_sign": {"agree": 8, "disagree": 0}, "on_each_pair's_order": {"agree": 22, "disagree": 0, "too_close_to_tell": 6}, "mean_difference": 0.191, "mean_absolute_difference_as_percent_of_the_mean_size": 9.0, "mean_absolute_difference_in_changes_between_members_as_percent_of_their_mean_size": 20.4}, "DD-PBE0 against r²SCAN": {"on_each_member's_sign": {"agree": 8, "disagree": 0}, "on_each_pair's_order": {"agree": 22, "disagree": 0, "too_close_to_tell": 6}, "mean_difference": 0.84, "mean_absolute_difference_as_percent_of_the_mean_size": 39.4, "mean_absolute_difference_in_changes_between_members_as_percent_of_their_mean_size": 21.7}, "HISS against r²SCAN": {"on_each_member's_sign": {"agree": 8, "disagree": 0}, "on_each_pair's_order": {"agree": 21, "disagree": 1, "too_close_to_tell": 6}, "mean_difference": 1.06, "mean_absolute_difference_as_percent_of_the_mean_size": 49.5, "mean_absolute_difference_in_changes_between_members_as_percent_of_their_mean_size": 50.0}, "HSE06, relaxed against r²SCAN": {"on_each_member's_sign": {"agree": 8, "disagree": 0}, "on_each_pair's_order": {"agree": 21, "disagree": 0, "too_close_to_tell": 7}, "mean_difference": 0.251, "mean_absolute_difference_as_percent_of_the_mean_size": 11.8, "mean_absolute_difference_in_changes_between_members_as_percent_of_their_mean_size": 23.3}}}, {"quantity": "the formation energy at charge +1, in eV", "methods_and_checks": ["Plane-wave PAW DFT in our DFT code, in periodic amorphous cells of about 72 metal atoms that a learned potential quenched and r²SCAN relaxed. r²SCAN found the structures, and the hybrids are single points there. DD-PBE0 has 1/ε∞ of exact exchange, and HISS is a double range-separated hybrid. Each site is an O that was chosen for having the largest share of its cell's highest filled level in r²SCAN. \"HSE06, relaxed\" is no single point, but has each structure converged again in HSE06. At each charge DFT relaxed starting structures about the site. Where a first round of those gave a form of the wanted sort, with an even number of electrons, a learned potential proposed more. The lowest form of that sort was taken, which needn't be the lowest in the cell. Where hops were searched, it then settled, step by step, into any lower minimum that it reaches with its charge kept, either over less than 0.2 eV or, if that minimum is no hop away, by a way no higher than its lowest hop. The film wasn't annealed about it. No atom comes or goes, and charge 0 is the perfect film. At +2 two O are bonded, as a peroxide. The first starts lay within about 3.5 Å of the chosen O, and were followed wherever they relaxed to. At +1 one hole is trapped, within 4.2 Å of the chosen O, and may lie on other atoms. A single hole counts as trapped if two atoms have at least 0.45 of its spin in r²SCAN, by Hirshfeld's moments. r²SCAN tends to spread a hole, and to distort the film too little about it. It may find none where a hybrid would, and the hybrids' single points may bind one too weakly. That, or a missed form, would make the correlation energy U too low. So a hole was also relaxed in HSE06 directly, with the metals pushed back from one O near the defect, and the spin set there. It began from r²SCAN's lowest minimum, or from the form with no hole, and r²SCAN's starts may include its result. In \"HSE06, relaxed\", levels and comparisons between sites take the lower of the two forms, unless that hole went over 4.2 Å away. Where it's over 0.1 eV the lower, those comparisons leave out the other methods' values that involve this charge, as a film's means always do. They leave out those values in every method where HSE06's hole didn't stay at the defect, and r²SCAN's lies over 0.2 eV above one that spread or went elsewhere. A formation energy has the Fermi level at the same method's conduction edge and has Kumagai and Oba's correction for a charge's images. A level (q/q′) is the Fermi level at which those charges' lowest forms tie. Unless they say otherwise, levels are counted from the same method's conduction edge in the perfect cell, with its atoms at rest, so a positive one is in the band. The valence edge is that cell's highest filled level, and a level under it means that the holes would rather be in the band. Two charges' forms may lie at different places, and what is calculated from both then includes the energy of that move. A site that has no such form, as one that traps nothing, has no value. At 30 sites of ten such defects in three compositions, r²SCAN's search was repeated with up to twice the starts and other random shakes. Of their 55 forms, 51 kept their energy within 0.05 eV. The other four differed by 0.3 to 0.5 eV (20 to 35% of r²SCAN's mean gap), two each way, so a search can miss a lower form. In cells four times as large, relaxed again in r²SCAN at the lower cutoff and with no new search, 55 formation energies moved by 0.13 eV, and 39 levels by 0.12 (root mean squares; both about 9% of that gap). Those of charged added O, of two holes and of two trapped electrons moved by up to 0.5. One lone hole spread further there. At the same structures, 16 r²SCAN levels differed in VASP by 0.04 eV, and 47 formation energies by 0.08 (root mean squares; 3 and 6% of that gap). From each method's conduction edge, 27 two-electron levels of added O, and of N, F or Cl in an O's place, lay on average 0.60 eV higher in r²SCAN than in the RPA with G₀W₀'s edge, and 0.42 higher in HSE06 (20 and 14% of G₀W₀'s gap). DD-PBE0's and HISS's differed from the RPA's by 2 and 4% of it (root mean squares). No energy or level of this defect in an amorphous film was compared with a measurement, so those and their trends with composition are unchecked. We found no sound measured energy of a peroxide of In, Ga or Zn. In crystals, the enthalpies of making Li₂O₂, SrO₂ and BaO₂ from their metals' oxides and O₂ were compared with measured ones, at 298 K and with r²SCAN's harmonic modes. HSE06's were too high by 0.29 eV for each added O (a root mean square; 49% of their size), which misses our bar of 0.2 eV, DD-PBE0's by 49%, HISS's by 41% and r²SCAN's by 27%. HSE06's changes between metals were off by 17% of the measured changes, within our bar of 50%. In crystalline β-Ga₂O₃ a spin resonance is put down to a hole that traps itself on one O, though that is disputed. r²SCAN's search found none there, which is a miss. HSE06's direct relaxation was added after that, and so doesn't count, but traps one, with its level 0.14 eV (3% of the gap) over the valence edge. HSE06's gap of amorphous InGaZnO₄ is 21% under measured ones, and DD-PBE0's and HISS's are 8 to 9% over."], "members": [{"member": "cell 1, site 104", "r²SCAN": 1.27, "HSE06": 1.64, "DD-PBE0": 1.97, "HISS": 2.17, "HSE06, relaxed": 1.67}, {"member": "cell 2, site 106", "r²SCAN": 1.09, "HSE06": 1.42, "DD-PBE0": 1.76, "HISS": 2.0, "HSE06, relaxed": 1.49}, {"member": "cell 3, site 157", "r²SCAN": 1.27, "HSE06": 1.64, "DD-PBE0": 1.97, "HISS": 2.23, "HSE06, relaxed": 1.64}, {"member": "cell 4, site 136", "r²SCAN": 1.26, "HSE06": 1.53, "DD-PBE0": 1.85, "HISS": 1.93, "HSE06, relaxed": 1.55}, {"member": "cell 5, site 118", "note": "Its defect led to a lower form of the cell.", "r²SCAN": 1.7, "HSE06": 1.95, "DD-PBE0": 2.27, "HISS": 2.33, "HSE06, relaxed": 1.95}, {"member": "cell 6, site 90", "r²SCAN": 1.37, "HSE06": 1.77, "DD-PBE0": 2.11, "HISS": 2.38, "HSE06, relaxed": 1.77}, {"member": "cell 7, site 84", "r²SCAN": 1.18, "HSE06": 1.52, "DD-PBE0": 1.85, "HISS": 2.06, "HSE06, relaxed": 1.54}, {"member": "cell 8, site 85", "r²SCAN": 1.22, "HSE06": 1.45, "DD-PBE0": 1.77, "HISS": 1.82, "HSE06, relaxed": 1.48}], "agreement": {"margin": 0.05, "all methods": {"on_each_member's_sign": {"agree": 8, "disagree": 0}, "on_each_pair's_order": {"agree": 16, "disagree": 3, "too_close_to_tell": 9}}, "HSE06 against r²SCAN": {"on_each_member's_sign": {"agree": 8, "disagree": 0}, "on_each_pair's_order": {"agree": 19, "disagree": 0, "too_close_to_tell": 9}, "mean_difference": 0.32, "mean_absolute_difference_as_percent_of_the_mean_size": 24.7, "mean_absolute_difference_in_changes_between_members_as_percent_of_their_mean_size": 39.0}, "DD-PBE0 against r²SCAN": {"on_each_member's_sign": {"agree": 8, "disagree": 0}, "on_each_pair's_order": {"agree": 19, "disagree": 0, "too_close_to_tell": 9}, "mean_difference": 0.649, "mean_absolute_difference_as_percent_of_the_mean_size": 50.1, "mean_absolute_difference_in_changes_between_members_as_percent_of_their_mean_size": 42.9}, "HISS against r²SCAN": {"on_each_member's_sign": {"agree": 8, "disagree": 0}, "on_each_pair's_order": {"agree": 17, "disagree": 3, "too_close_to_tell": 8}, "mean_difference": 0.82, "mean_absolute_difference_as_percent_of_the_mean_size": 63.3, "mean_absolute_difference_in_changes_between_members_as_percent_of_their_mean_size": 97.8}, "HSE06, relaxed against r²SCAN": {"on_each_member's_sign": {"agree": 8, "disagree": 0}, "on_each_pair's_order": {"agree": 18, "disagree": 0, "too_close_to_tell": 10}, "mean_difference": 0.341, "mean_absolute_difference_as_percent_of_the_mean_size": 26.4, "mean_absolute_difference_in_changes_between_members_as_percent_of_their_mean_size": 38.8}}}]}